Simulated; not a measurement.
{"formula": "Sc5Co2Pt", "space_group": "I4/mcm", "property": "orbital make-up of the electronic states", "method": {"name": "r²SCAN, with Löwdin's projections of the states", "program": "our DFT code", "known_error": "In our tests on 61 crystals, our DFT code and VASP agreed within 0.05 eV on a centre and 1 point on a share nine times in ten, but another choice of orbitals often changes a share by 10 to 60% of itself, and typically moves a centre by 0.1 eV, or by 0.3 for an early metal's d and 0.7 for a metal's p."}, "notes": ["Our DFT code projects the states on free atoms' orbitals, made orthogonal by Löwdin's method, and our own script averages over energy, so counts and shares are approximate.", "A shell's centre is the mean energy of the middle 80% of its filled states, over all its element's atoms, and its marks are the means around their 10% and 90% points. Its count includes its share of the bonds, so a formally empty shell has one too.", "Energies are from the Fermi level, and states are counted down to −12 eV, or −17 for Sc 3d. A shell may have gaps between its marks, so its centre is a mean and needn't be a level. Weight in a distant band can pull a mark far out, and the centre too.", "Densities of states are of both spins, and are converged to about 5%, except beside narrow peaks and in dips. Those at the Fermi level are averaged over about 0.1 eV, so beside a steep edge they take in its tail.", "The rest of the states lies in shells that aren't named, such as most elements' outer s, or in no orbital, as between the atoms. Most metals' empty p shells aren't projected on, so their neighbours' counts and shares take in part of that weight.", "The d shell of Sc is wide enough to take in part of the neighbours' states, so its weight in the filled states and at the Fermi level can be too high.", "These states are calculated without spin–orbit coupling, which would split Pt 5d.", "The remaining notes are on the crystal's structure and ground state.", "r²SCAN puts the magnetic metals Cr, Fe and Co too low in energy beside many of their compounds, so one that has been made can seem unstable, most of all where that element is among its competing phases."], "caution": "The crystal's structure or ground state is in some doubt; see the notes after the results.", "structure": {"cell": {"a": 6.643, "c": 13.511}, "sites": [["Sc", "4c", 0, 0, 0], ["Sc", "16l", 0.1782, 0.6782, 0.1418], ["Co", "8h", 0.3844, 0.8844, 0], ["Pt", "4a", 0, 0, 0.25]], "relaxed_in": "r²SCAN", "starting_structure": "a calculated one from the Alexandria database"}, "values": {"filled_shells": {"Sc 3d": {"electrons_per_atom": 1.8, "centre_eV": -1.82, "lower_mark_eV": -4.0, "upper_mark_eV": -0.3}, "Co 3d": {"electrons_per_atom": 8.0, "centre_eV": -1.88, "lower_mark_eV": -3.0, "upper_mark_eV": -0.8}, "Pt 5d": {"electrons_per_atom": 9.0, "centre_eV": -3.91, "lower_mark_eV": -4.2, "upper_mark_eV": -3.2}}, "states_at_the_fermi_level_per_eV_per_atom": 0.74, "mean_states_per_eV_per_atom_in_ranges_from_the_fermi_level": {"−1.5 to 0 eV": 0.95, "−0.3 to 0 eV": 0.78, "0 to 0.3 eV": 0.85, "0 to 1.5 eV": 1.22}, "shares_at_the_fermi_level_percent": {"Sc 3d": 62, "Co 3d": 16, "Pt 5d": 2, "the rest": 20}, "states_at_the_fermi_level_per_eV_per_atom_of_its_element": {"Sc 3d": 0.73, "Co 3d": 0.48, "Pt 5d": 0.091}}, "ground_state": {"method": "r²SCAN", "program": "our DFT code", "energy_above_hull_meV_per_atom": 48, "magnetic_order": "ferrimagnetic", "kind_of_order_is_decided_in_this_method": false}, "notes_on_the_results": {"notes": ["Within 1.5 eV of the Fermi level the density of states, per eV and atom and averaged over about 0.1 eV, is highest (1.57) at +0.80 eV. Within 1.5 eV of the Fermi level it is lowest (0.73) at +0.05 eV.", "The remaining notes are on the crystal's structure and ground state.", "The magnetic order is undecided, since the lowest states are too close to rank with confidence. DFT often gives a metal weak moments that the real one lacks, so this one's may not be real."]}, "run_times": {"this_property": ["Our DFT code, r²SCAN single point with density of states (16 atoms, 6×6×6 k-mesh, 11×11×11 k-mesh for the density of states, spin-polarised): 58 s on 16 vCPUs (AMD EPYC)."]}}